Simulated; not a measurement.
{"formula": "CaYP7O20", "space_group": "C2/c", "property": "relaxed structure and formation energy", "method": {"name": "r²SCAN", "program": "dft", "known_error": "On oxides and halides in our tests, it missed measured formation enthalpies by 0.07 eV per atom and volumes by 1% on average. Its competing phases and elements may have used any of our builds. Put on one zero, their energies agreed within 0.13 meV per atom in nine of ten, but about one magnetic run in fifty ended in another state."}, "notes": ["A learned potential took the relaxation's first steps, and DFT finished it. No distortion of lower symmetry was looked for, except any that an order of spins or orbitals brings, so the crystal may be unstable against one.", "The hull is built from a list of measured and predicted phases of these elements, in the same method. Most of those were relaxed by a learned potential and then loosely by DFT, which in a few left the potential's cell as it was.", "In our tests the cohesive energies of 22 transition metals missed by 0.4 eV per atom on average, and a compound carries its elements' errors in proportion.", "A label such as P1 counts that element's sites, in the structure's order.", "Our list of phases has no other structure of this formula, so none was compared.", "The relaxed crystal is itself among the listed phases, one from the Materials Project.", "The gap in r²SCAN is typically 20 to 30% too narrow, by our tests."], "structure": {"cell": {"a": 24.846, "b": 6.9, "c": 10.728, "beta": 107.54}, "sites": [["Ca", "4a", 0, 0, 0], ["Y", "4c", 0.25, 0.25, 0], ["P", "4e", 0, 0.6428, 0.25], ["P", "8f", 0.0874, 0.3683, 0.2424], ["P", "8f", 0.1401, 0.121, 0.4617], ["P", "8f", 0.1784, 0.4273, 0.6702], ["O", "8f", 0.0112, 0.2581, 0.6392], ["O", "8f", 0.0521, 0.4922, 0.3123], ["O", "8f", 0.0558, 0.217, 0.156], ["O", "8f", 0.0818, 0.0658, 0.4504], ["O", "8f", 0.1155, 0.4795, 0.6721], ["O", "8f", 0.139, 0.296, 0.3589], ["O", "8f", 0.1691, 0.2242, 0.5994], ["O", "8f", 0.1817, 0.024, 0.9449], ["O", "8f", 0.1957, 0.426, 0.0887], ["O", "8f", 0.2148, 0.3954, 0.8062]], "relaxed_in": "r²SCAN", "before_relaxation": {"source": "a calculated one from the Materials Project", "space_group": "C2/c", "cell": {"a": 24.837, "b": 6.887, "c": 10.706, "beta": 107.42}, "sites": [["Ca", "4a", 0, 0, 0], ["Y", "4c", 0.25, 0.25, 0], ["P", "4e", 0, 0.6424, 0.25], ["P", "8f", 0.0871, 0.3664, 0.243], ["P", "8f", 0.1403, 0.1202, 0.463], ["P", "8f", 0.178, 0.4284, 0.6707], ["O", "8f", 0.0116, 0.2589, 0.6395], ["O", "8f", 0.0519, 0.492, 0.3123], ["O", "8f", 0.0552, 0.2151, 0.1576], ["O", "8f", 0.0824, 0.0604, 0.4516], ["O", "8f", 0.1155, 0.4839, 0.6722], ["O", "8f", 0.1382, 0.2946, 0.3596], ["O", "8f", 0.168, 0.226, 0.5996], ["O", "8f", 0.1826, 0.0217, 0.9469], ["O", "8f", 0.1961, 0.426, 0.0898], ["O", "8f", 0.2138, 0.3954, 0.8067]]}}, "values": {"formation_energy_eV_per_atom": -2.593, "energy_above_hull_meV_per_atom": 3, "cohesive_energy_eV_per_atom": 5.58, "band_gap_eV": 6.24, "gap_is_direct": false, "least_direct_gap_eV": 6.28, "density_g_per_cm3": 2.52, "volume_Å3_per_atom": 15.12, "magnetic_order": "none", "dimensions_of_bonding": 3, "is_polar": false, "nearest_neighbours_Å": {"P–O": 1.46, "Y–O": 2.23, "Ca–O": 2.29}, "neighbours": {"Ca": "6 O (2 at 2.29, 2 at 2.30 and 2 at 2.36 Å) [CaO₆ octahedron, angles 84 to 96°]", "Y": "6 O (2 at 2.23, 2 at 2.24 and 2 at 2.25 Å) [YO₆ octahedron]", "P1, P2, P3 and P4": "4 O at 1.46 to 1.64 Å", "O1, O3 and O4": "1 P at 1.46 to 1.47 Å and 1 Ca at 2.29 to 2.36 Å", "O2, O5, O6 and O7": "2 P at 1.57 to 1.64 Å (128 to 143° apart)", "O8, O9 and O10": "1 P at 1.48 to 1.49 Å and 1 Y at 2.23 to 2.25 Å"}, "lowest_mixture_of_other_formulas": [{"formula": "YP5O14", "space_group": "C2/c", "share_of_atoms": 0.69, "formation_energy_eV_per_atom": -2.54, "structure_is_from": "the Materials Project"}, {"formula": "CaP2O6", "space_group": "Cc", "share_of_atoms": 0.31, "formation_energy_eV_per_atom": -2.721}], "energy_above_that_mixture_meV_per_atom": 3}, "notes_on_the_results": {"notes": ["Through its 6 O, Ca shares corners with 6 P. Through its 6 O, Y shares corners with 6 P. Through its 4 O, each P shares corners with 0 to 2 Ca, 0 to 2 Y and 2 to 3 P (P–O–P 128 to 143°).", "The formation energy is relative to fcc Ca, hcp Y (ferromagnetic in r²SCAN, unlike the real metal; the moments lower that metal by about 40 meV per Y atom), black P (measured enthalpies usually start from red P or else from white P, which lies higher) and O₂ molecules.", "No moments survive from a start with parallel spins.", "The band gap is indirect, from the zone-boundary point k = (0.5, 0.5, 0) to Γ. The least direct gap lies at Γ. Here k is in the reciprocal axes of the conventional cell."]}, "run_times": {"relaxation_and_ground_state": ["The learned potential PET-MAD, first guess at the structure, which DFT may not use (58 atoms): 29 s on 4 vCPUs (AMD EPYC).", "r²SCAN single point, 2 runs (58 atoms): 18 s (15 k-points, spin-polarised) and 20 s (48 k-points) on 16 vCPUs (AMD EPYC).", "r²SCAN relaxation (58 atoms, 15 k-points, 7 steps): 33 s on 16 vCPUs (AMD EPYC).", "r²SCAN single point with band energies, 2 runs (58 atoms, 15 k-points): 18 s (bands at 14 k-points) and 39 s (bands at 39 k-points) on 16 vCPUs (AMD EPYC).", "Together these used 36 vCPU-minutes."]}}